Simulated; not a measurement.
{"formula": "Mg8Pd2Ag", "space_group": "C2/m", "property": "plasma frequency and Fermi velocity", "method": {"name": "r²SCAN", "program": "The DFT code and BoltzTraP2 26.3.1", "known_error": "In our tests on 28 metals, its plasma frequencies missed the measured ones by 13% in the median and were mostly too high, most of all in the magnets Fe and FeSn, at 1.7 and 2.6 times the measured."}, "notes": ["BoltzTraP2 interpolated the bands from 2118 irreducible k-points. The sums over the Fermi surface are at 300 K, without spin–orbit coupling. The plasma frequency is Drude's, unscreened. All electrons are taken to have one mean free path λ, which isn't calculated. Correlations that make electrons heavier are left out."], "structure": {"cell": {"a": 14.266, "b": 4.592, "c": 7.091, "beta": 117.04}, "sites": [["Mg", "4i", 0.1164, 0, 0.4524], ["Mg", "4i", 0.1768, 0, 0.9225], ["Mg", "4i", 0.3431, 0, 0.7795], ["Mg", "4i", 0.4626, 0, 0.2712], ["Pd", "4i", 0.2946, 0, 0.3485], ["Ag", "2a", 0, 0, 0]], "relaxed_in": "r²SCAN", "starting_structure": "a calculated one from the Alexandria database"}, "values": {"plasma_frequency_eV": 6.27, "rms_fermi_velocity_1e5_m_per_s": 9.71, "resistivity_times_mean_free_path_1e-16_ohm_m2": 12.7, "lowest_plasma_frequency_eV": 5.51, "highest_plasma_frequency_eV": 6.77, "resistivity_times_mean_free_path_along_best_axis_1e-16_ohm_m2": 10.9, "resistivity_times_mean_free_path_along_worst_axis_1e-16_ohm_m2": 16.2}, "ground_state": {"method": "r²SCAN", "program": "dft", "energy_above_hull_meV_per_atom": 23, "magnetic_order": "none"}, "notes_on_the_results": {"notes": ["The plasma frequency is 6.77 eV along b, 6.45 at 11° from the normal to the ab plane and 5.51 at 11° from a, with a root mean square of 6.27. On their own k-mesh, these sums have 0.30 states per eV and atom at the Fermi level.", "The resistivity times λ is 10.9 × 10⁻¹⁶ Ω m² along b, 12.1 at 13° from the normal to the ab plane and 16.2 at 13° from a, with a harmonic mean of 12.7."]}, "run_times": {"this_property": ["r²SCAN single point with band energies, 8 runs (11 atoms, 225 k-points): from 10 s (bands at 112 k-points) to 21 s (bands at 320 k-points) on 16 vCPUs (AMD EPYC), summing to 2.3 min.", "BoltzTraP2, band interpolation and Boltzmann transport, 4 runs (11 atoms): from 12 s (7 bands, 112 irreducible k-points) to 37 s (6 bands, 2,118 irreducible k-points) on 4 vCPUs (AMD EPYC), summing to 89 s.", "Together these used 42 vCPU-minutes."]}}